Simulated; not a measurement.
{"formula": "YPt2In", "space_group": "P6_3/mmc", "property": "optical response and colour of a metal", "method": {"name": "r²SCAN", "program": "dft", "known_error": "In our tests on 21 metals, its reflectance near 633 nm missed the measured one by 4 percentage points in the median, but by 19 to 28 in copper, TiN and AuAl₂, and in an earlier test by 38 in VN."}, "notes": ["The spectrum is that of independent particles, without local fields or spin–orbit coupling. The free electrons' damping isn't calculated, but taken as 0.1 eV. The transitions between bands are smeared by 0.1 eV, and their lifetimes, which would smooth peaks and dips, are left out.", "A reflectance is a flat surface's at normal incidence, and the colour is that of its mirror reflection in daylight. They and ε are means over polarisations. The film is free-standing and has that mean ε, and the sunlight is AM1.5G. The sphere is far smaller than the wavelength, and a value for a range is a mean over photon energy.", "The lowest plasmon is taken as the first energy at which ε₁ rises through zero with an ε₂ under 2, or under 5 if that zero is sharp. The strongest peak of energy loss can lie far higher. Over 8 eV ε₁ often grazes zero, so the plasmon can be many eV wide, and another zero could have counted. Its energy hasn't been tested against measurement."], "structure": {"cell": {"a": 4.548, "c": 9.013}, "sites": [["Y", "2c", "1/3", "2/3", 0.25], ["Pt", "4f", "1/3", "2/3", 0.591], ["In", "2a", 0, 0, 0]], "relaxed_in": "r²SCAN", "starting_structure": "a calculated one from the Materials Project"}, "values": {"unscreened_plasma_energy_of_free_electrons_eV": 4.78, "least_unscreened_plasma_energy_over_polarisations_eV": 4.16, "polarisation_of_plasmon_and_onset": "across c", "lowest_plasmon_eV": 12.33, "interband_onset_eV": null, "reflectance_percent": {"450 nm": 44, "550 nm": 48, "633 nm": 55, "650 nm": 57}, "permittivity_at_633_nm": {"ε1": -3.8, "ε2": 13}, "interband_ε2": {"0.5 eV": 91, "0.75 eV": 47, "1 eV": 27, "1.25 eV": 21, "1.5 eV": 17, "2 eV": 13, "3 eV": 10, "5 eV": 9.1}, "plasmonic_quality_−ε1/ε2_at_633_nm": 0.29, "colour_CIELAB": {"L*": 76, "a*": 1, "b*": 6, "C*": 6}, "sunlight_absorbed_by_an_opaque_piece_percent": 40, "daylight_through_a_10_nm_film_percent": 34, "width_of_hyperbolic_range_eV": 0.0, "absorption_of_a_small_sphere_in_water_um2_per_um3": {"400 to 700 nm": 22, "700 to 1350 nm": 5.8}, "mean_interband_ε2_from_800_to_2500_nm": 36}, "ground_state": {"method": "r²SCAN", "program": "dft", "energy_above_hull_meV_per_atom": 0, "magnetic_order": "none"}, "notes_on_the_results": {"notes": ["The free electrons' plasma energy is 4.78 eV (5.1 across c and 4.2 along c). The plasmon is given for light polarised across c, where the crystal conducts best. That polarisation's ε₁ first rises through zero at 2.86 eV, but with an ε₂ of 10 that is too damped to count as a plasmon. The lowest zero that is sharp, or has little loss, is the plasmon at 12.33 eV.", "Up to 8 eV, the mean ε₂ of the transitions between bands has local peaks of 97 at 0.4 eV and 9.7 at 5.1 eV. For light polarised across c, the ε₂ of the transitions between bands is already over 1 at 0.3 eV, the lowest energy that is looked at, so no onset is given. A clear window, in which it stays under 1 just above the plasmon, is looked for only where the plasmon lies under 5 eV.", "Between 0.5 and 5 eV, a small sphere of it in water absorbs with its most prominent peak at 3.96 eV, where its cross-section for each volume is 52 μm² per μm³ and ε is −1.5 + 7.2i for the polarisation that absorbs most. The sphere's plasmon needs ε₁ near −3.5 and a small ε₂.", "From 7.01 eV to 7.47 eV, ε₁ is negative for one polarisation and positive for another, and that is the widest of several such stretches. But to count as hyperbolic it has to be larger in size than ε₂ in both, and no such range is 0.05 eV wide. Within that stretch it comes nearest at 7.28 eV, where ε is −0.85 + 5.2i across c and 0.23 + 5.2i along c."]}, "run_times": {"this_property": ["r²SCAN single point with independent-particle optics (8 atoms, 500 k-points, 77 empty bands): 11 min on 4 vCPUs (AMD EPYC)."]}}